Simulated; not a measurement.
{"formula": "MgZnTeSe", "space_group": "R3m", "property": "point defect", "of": {"defect": "N on Te's site"}, "method": {"name": "r²SCAN+rVV10 supercell at one k-point, searched from several starting structures in PBEsol, corrected for its size, and set against HSE06's band edges", "program": "VASP 6.6.1, with our DFT code for the band edges and the permittivity, and pydefect 0.10.1 for the correction", "known_error": "Twenty-four acceptors' levels were 0.26 eV from measured ones on average, and mostly too deep; formation energies were 0.5 eV off for Schottky and Frenkel pairs, nearly all in halides, and a like calculation of neutral oxygen vacancies was 0.8 eV off."}, "notes": ["Charges from +1 to −1 were calculated, in a supercell of 48 atoms whose images lie 11.3 Å apart. There, at one mean-value k-point, away from Γ, VASP relaxed eight defect structures with PBEsol, and then, with r²SCAN+rVV10, the best at each charge that the defect held. A relaxation stops, often at its first step in the second functional, once it is predicted to gain under 4 meV more in the first or 8 meV in the second, and that gain is counted. One that runs out of steps may have up to 50 meV left. The size correction (after Kumagai and Oba) uses a static permittivity of 8.4.", "N₂ is taken as no richer than at 1000 K and 1 bar, and all else is at 0 K.", "The remaining notes are on the crystal's structure and ground state.", "The gap in r²SCAN+rVV10 is typically 20 to 30% too narrow, by our tests.", "With spin–orbit coupling a gap in r²SCAN+rVV10 is usually too narrow, so it needn't be nearer the real one than the gap without."], "caution": "Some of these results are doubtful; see the notes after them.", "structure": {"cell": {"a": 4.263, "c": 20.817}, "sites": [["Mg", "3a", 0, 0, 0], ["Zn", "3a", 0, 0, 0.4881], ["Te", "3a", 0, 0, 0.8654], ["Se", "3a", 0, 0, 0.37]], "relaxed_in": "r²SCAN+rVV10", "starting_structure": "a calculated one, made by putting other elements into a structure from the Materials Project or the Crystallography Open Database and relaxing it with the learned potential PET-OMat"}, "values": {"host_band_gap_eV": 2.54, "stable_charges": [0, -1], "transition_levels": [{"charges": "0/-1", "above_valence_band_eV": 0.11, "below_conduction_band_eV": 2.43, "kind": "shallow acceptor"}], "formation_energy_with_fermi_level_at_valence_band_top_eV": {"0": 2.83, "-1": 2.94}, "formation_energy_with_fermi_level_in_mid_gap_eV": 1.67, "growth_for_these_energies": {"favours_the_defect": "most", "chemical_potentials_from_elements_at_0_K_eV": {"N": -1.03, "Te": -1.07}, "in_equilibrium_with": ["the phases into which the crystal would decompose, in its place", "N₂ gas at 1000 K and 1 bar", "elemental Zn", "solid ZnTe from the Materials Project"]}}, "ground_state": {"method": "r²SCAN+rVV10", "program": "our DFT code", "energy_above_hull_meV_per_atom": 38, "magnetic_order": "none"}, "notes_on_the_results": {"notes": ["Aligned by the mean electrostatic potential, HSE06's valence-band top lies 0.27 eV below r²SCAN+rVV10's, and its conduction-band bottom 0.10 eV above r²SCAN+rVV10's, whose gap is 2.16 eV with the supercell's settings. These values leave out spin–orbit coupling, which narrows the ground state's gap by 0.25 eV. Unless it is said below, a deep level stays put while those edges move, so its depth changes by that edge's shift.", "The level (0/−1) is shallow: no deeper state of its hole was found by a search that began in PBEsol, and a hydrogen-like model with a calculated band mass of 0.55 free-electron masses binds it by roughly 0.11 eV.", "At a charge of −1, it has 3 Zn at 1.98 Å and 1 Mg at 2.07 Å, where Te had 3 Zn at 2.63 Å and 1 Mg at 2.80 Å, and one Mg atom has moved 0.7 Å towards the defect's site.", "These energies put the crystal 38 meV per atom above its competing phases of other formulas, so it is taken as level with them, which narrows the chemical potentials' range or fixes them.", "Only the nearest neighbours are listed, so longer bonds may be left out. HSE06 often makes so wide a gap too narrow, by a few tenths of an eV or, in the widest, by over 2 eV, so levels may lie further from one edge or both than is given, and one just inside the true gap may be missed. The edges' error also passes into the formation energies of charged states, and of those with a shallow or localised carrier."]}, "run_times": {"this_property": ["Our DFT code, r²SCAN single point, 2 runs (4 atoms): 8 s (108 k-points) and 24 s (392 k-points) on 4 vCPUs.", "Our DFT code, r²SCAN single point with band energies, 2 runs (4 atoms, 108 k-points): 4 s (bands at 3 k-points) and 12 s (bands at 68 k-points) on 4 vCPUs (Intel Xeon).", "Our DFT code, HSE06 single point (4 atoms, 108 k-points): 14 s on 16 vCPUs (AMD EPYC).", "Our DFT code, r²SCAN single point with band energies (4 atoms, 196 k-points, bands at 4 k-points): 7 s on 4 vCPUs (AMD EPYC).", "Our DFT code, r²SCAN DFPT Γ-point phonons, permittivity and Born charges with their ground state (4 atoms, 196 k-points, further k-points of its own for the field's response): 57 s on 4 vCPUs (AMD EPYC).", "pydefect, finite-size charge corrections, 7 runs: 2 to 3 s each on 4 vCPUs (AMD EPYC), summing to 16 s.", "Its runs, timed or not, include those on the perfect crystal, and any on an element, but not those behind its hull of competing phases."]}}